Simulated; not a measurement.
{"formula": "KCoF3", "space_group": "Pm-3m", "property": "lattice thermal conductivity", "of": {"temperature_K": 300}, "method": {"name": "the phonons' Boltzmann equation with three-phonon, four-phonon and isotope scattering but none by spins, and wave-like tunnelling between branches, on forces from r²SCAN+U", "program": "The DFT code, phono3py 4.13 and FourPhonon 1.3, with our own scripts for the force constants", "known_error": "In our test of r²SCAN near 300 K on 7 crystals with such strongly damped phonons, it was typically a factor of 1.4 from the measured value, and mostly too low. None of those was a metal or a magnet, or held hydrogen."}, "notes": ["Those differ slightly, which adds to the error of any difference between the runs, and can by itself fail a check.", "The conductivity is a mean over directions, for the perfect lattice as it is at 0 K, whether or not that survives to this temperature.", "The strongest bonds set the cubic forces' share, which says little of a loosely held atom.", "The carriers' medians are weighted by the heat that each mode carries, and that of the free path needn't be the product of the other two. These medians follow whichever modes still carry the heat, so more scattering can raise them.", "Branches are counted from the lowest at each wavevector.", "The phonons' mesh has 2,197 wavevectors, and a listed mode's share of the heat is that of all its equivalent wavevectors together. The modes nearest Γ also stand for the longer waves that the mesh misses, so their shares, and those of the lowest frequencies, depend on the mesh. The four-phonon rates are sampled at random, so the lifetime and share of a mode that is scattered mostly that way can be far off.", "Tunnelling between branches is in the conductivity, and is left out of the shares of the heat and of the medians.", "The heat capacity and the diffusivity too are the vibrations' alone.", "Wavevectors q are in the reciprocal axes of the conventional cell.", "The remaining notes are on the crystal's structure and ground state.", "In our tests on five chlorides and bromides, the gap in r²SCAN with a U was up to 1.5 eV too narrow. We have tested no fluoride, whose gap may be several eV too narrow.", "r²SCAN+U can choose the wrong magnetic order, or give one to a crystal that really has none."], "caution": "Some of these results are doubtful; see the notes after them.", "structure": {"cell": {"a": 4.064}, "sites": [["K", "1a", 0, 0, 0], ["Co", "1b", 0.5, 0.5, 0.5], ["F", "3c", 0, 0.5, 0.5]], "relaxed_in": "r²SCAN+U (U = 2.3 eV on Co)", "starting_structure": "a measured one from the Crystallography Open Database"}, "values": {"conductivity_W_per_m_K": 3.4, "isotopically_pure_conductivity_W_per_m_K": 3.4, "conductivity_in_100_nm_grains_W_per_m_K": 3.1, "frequency_below_which_heat_is_carried_in_100_nm_grains_cm-1": {"50%": 116, "90%": 333}, "percent_of_heat_by_the_lowest_three_branches_in_100_nm_grains": 51, "lattice_thermal_diffusivity_mm2_per_s": 1.2, "isochoric_heat_capacity_MJ_per_m3_K": 2.76, "heat_carriers": {"median_free_path_nm": 2.6, "median_speed_km_per_s": 2.9, "median_lifetime_ps": 0.93, "percent_of_heat_capacity_that_carries_half_the_heat": 5.7}, "frequency_below_which_heat_is_carried_cm-1": {"50%": 101, "90%": 298}, "percent_of_heat_by_frequency_cm-1": {"0 to 50": 19, "50 to 100": 31, "100 to 150": 12, "150 to 200": 11, "200 to 250": 11, "250 to 300": 7, "300 to 350": 1, "350 to 400": 4, "over 400": 5}, "percent_of_heat_by_branch": {"1": 18, "2": 17, "3": 20, "4": 1, "5": 3, "6": 4, "7 to 15": 37}, "modes_that_carry_the_most_heat": [{"branch": 3, "at": "q = (1/13, 0, 0)", "equivalent_wavevectors": 6, "frequency_cm-1": 39, "speed_km_per_s": 6.0, "lifetime_ps": 14, "percent_of_heat": 5.2}, {"branch": 3, "at": "q = (1/13, 1/13, 0)", "equivalent_wavevectors": 12, "frequency_cm-1": 52, "speed_km_per_s": 5.5, "lifetime_ps": 7.3, "percent_of_heat": 4.0}, {"branch": 2, "at": "q = (1/13, 1/13, 0)", "equivalent_wavevectors": 12, "frequency_cm-1": 31, "speed_km_per_s": 3.4, "lifetime_ps": 12, "percent_of_heat": 2.5}, {"branch": 3, "at": "q = (2/13, 1/13, 0)", "equivalent_wavevectors": 24, "frequency_cm-1": 80, "speed_km_per_s": 5.0, "lifetime_ps": 3.3, "percent_of_heat": 2.3}, {"branch": 1, "at": "q = (1/13, 1/13, 0)", "equivalent_wavevectors": 12, "frequency_cm-1": 27, "speed_km_per_s": 3.0, "lifetime_ps": 11, "percent_of_heat": 1.8}, {"branch": 3, "at": "q = (2/13, 1/13, 1/13)", "equivalent_wavevectors": 24, "frequency_cm-1": 86, "speed_km_per_s": 4.8, "lifetime_ps": 2.7, "percent_of_heat": 1.7}, {"branch": 1, "at": "q = (1/13, 0, 0)", "equivalent_wavevectors": 6, "frequency_cm-1": 19, "speed_km_per_s": 3.0, "lifetime_ps": 18, "percent_of_heat": 1.7}, {"branch": 2, "at": "q = (1/13, 0, 0)", "equivalent_wavevectors": 6, "frequency_cm-1": 19, "speed_km_per_s": 3.0, "lifetime_ps": 18, "percent_of_heat": 1.7}], "heat_capacity_weighted_anharmonic_linewidth_percent_of_frequency": 6.8, "that_linewidth_without_four_phonon_scattering_percent": 3.7, "cubic_forces_at_classical_thermal_displacements_percent_of_harmonic": 24, "four_phonon_percent_of_heat_carrying_phonons_scattering": 29, "tunnelling_percent_of_conductivity": 13}, "ground_state": {"method": "r²SCAN+U", "program": "dft", "energy_above_hull_meV_per_atom": 0, "magnetic_order": "antiferromagnetic"}, "notes_on_the_results": {"notes": ["The force constants were fitted to the forces in 46 randomly displaced supercells, without the long-range forces of Born charges, which couldn't be calculated.", "The forces are those of the antiferromagnetic state that was calculated, at 0 K. Its spins or orbitals then have less symmetry than the crystal, so the fit averages the force constants over their domains, and misses the harmonic forces by 5.0%. Heat that the spins carry is left out, and so is their scattering of phonons. That scattering would lower the lattice's part, above all where the spins are disordered. In our test at 300 K, MnF₂, MnO and MnTe, and NiO and Fe₂O₃ with a U, came out at 0.7 to 1.4 times their measured conductivities, but Cr₂O₃ at 3.4 times.", "The conductivity would be 53% higher without four-phonon scattering, and 2% lower in the relaxation-time approximation.", "Our own correction for the longest sound waves, which phono3py's mesh samples poorly, gives 7% of the conductivity.", "The grains' walls are taken to scatter every phonon. The conductivity in grains includes 0.43 W/(m K) of tunnelling, which was calculated again with the walls' scattering added to the modes' widths.", "Tunnelling isn't calculated again for the mean values without four-phonon scattering and with one isotope of each element, but is held at 0.43 W/(m K).", "By the fitted force constants, the lowest optical mode at Γ is 131 cm⁻¹, with 75% of its kinetic energy on K, 13% on F and 12% on Co; and the lowest mode of the waves that double the cell, at R, is 50 cm⁻¹, with 100% of its kinetic energy on F. A mode can be low because its atoms are heavy, so these shares needn't show which atom is held most loosely.", "At 300 K its phonons are strongly damped. Heat then also shifts their frequencies, which is left out, and can change the value by a third or more.", "A separate calculation of its harmonic spectrum, by frozen waves, found no imaginary mode at its own wavevectors."]}, "run_times": {"this_property": ["Drawing of randomly displaced supercells: 1 s on 4 vCPUs (AMD EPYC).", "r²SCAN+U single point, 48 runs (spin-polarised): from 17 s (30 atoms, 12 k-points) to 57 s (50 atoms, 9 k-points) on 16 vCPUs (AMD EPYC), summing to 24 min.", "r²SCAN+U single point, 2 runs (30 atoms, 9 k-points, spin-polarised): 39 to 49 s each on 4 vCPUs (AMD EPYC).", "PBEsol+U single point (10 atoms, 4×4×4 k-mesh, spin-polarised): 10 s on 4 vCPUs (AMD EPYC).", "PBEsol+U search for the lowest filling of the orbitals, 3 runs (10 atoms, 16 k-points, spin-polarised, light settings): 5 to 47 s each on 4 vCPUs (AMD EPYC), summing to 94 s.", "PBEsol+U single point, 7 runs (10 atoms, spin-polarised): from 7 s (48 k-points, light settings) to 14 s (4×4×4 k-mesh) on 4 vCPUs (AMD EPYC), summing to 70 s.", "PBEsol+U relaxation (10 atoms, 4×4×4 k-mesh, spin-polarised, 5 steps): 24 s on 4 vCPUs (AMD EPYC).", "PBEsol+U relaxation, 2 runs (10 atoms, spin-polarised): 9 s (4×4×4 k-mesh, 4 steps) and 26 s (300 k-points, 2 steps) on 16 vCPUs (AMD EPYC).", "PBEsol+U single point with band energies, 3 runs (10 atoms, 300 k-points, spin-polarised): from 13 s (bands at 15 k-points) to 24 s (bands at 230 k-points) on 16 vCPUs (AMD EPYC), summing to 54 s.", "PBEsol+U DFPT permittivity and Born charges with their ground state (10 atoms, 4×4×4 k-mesh, spin-polarised): 66 s on 16 vCPUs (AMD EPYC).", "phono3py and FourPhonon, phonon Boltzmann transport with three-phonon scattering and randomly sampled four-phonon processes, after a fit of force constants to given forces (5 atoms, 2,197 three-phonon q-points): 65 s on 16 vCPUs (AMD EPYC).", "Together these used 7.7 vCPU-hours."]}}